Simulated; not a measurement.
{"formula": "V2O5", "space_group": "Cc", "property": "point defect", "of": {"defect": "Ti on V's site", "site": ["V", "4a", 0.2024, 0.2708, 0.7061]}, "method": {"name": "r²SCAN supercell at one k-point, searched from several starting structures in PBEsol, relaxed in VASP, given its energies by single points in our DFT code, corrected for its size, and set against HSE06's band edges", "program": "VASP 6.6.1 for the supercells' structures, with our DFT code for their energies, our DFT code for the band edges and the permittivity, and pydefect 0.10.1 for the correction", "known_error": "Twenty-four acceptors' levels were 0.26 eV from measured ones on average, and mostly too deep; formation energies were 0.5 eV off for Schottky and Frenkel pairs, nearly all in halides, and a like calculation of neutral oxygen vacancies was 0.8 eV off. All those tests but the oxygen vacancies' had VASP's energies for the supercells, and not our DFT code's. The cells weren't relaxed again in our DFT code, which would usually change the energies only slightly. A capture's relaxation and emission peak are more sensitive to that."}, "notes": ["Where Ti has a partly filled d or f shell, its levels are less sure, since r²SCAN misplaces such a shell.", "Only the nearest neighbours are listed, so longer bonds may be left out. In such a compound of V, HSE06's gap may be too wide as well as too narrow, and the levels' depths err with it. The edges' error also passes into the formation energies of charged states, and of those with a shallow or localised carrier.", "The remaining notes are on the crystal's structure and ground state.", "The gap in r²SCAN is typically 20 to 30% too narrow, by our tests."], "caution": "The crystal's structure or ground state is in some doubt; see the notes after the results.", "values": {"host_band_gap_eV": 2.98, "stable_charges": null, "transition_levels": [{"charges": "+2/-1", "above_valence_band_eV": null, "below_conduction_band_eV": null}], "formation_energy_with_fermi_level_at_valence_band_top_eV": {"+2": -0.37, "+1": null, "0": 2.37, "-1": 3.4}, "formation_energy_with_fermi_level_in_mid_gap_eV": 1.91, "growth_for_these_energies": {"favours_the_defect": "most", "chemical_potentials_from_elements_at_0_K_eV": {"Ti": -8.06, "V": -5.87}, "in_equilibrium_with": ["O₂ gas at 1000 K and 1 bar", "solid TiV₂O₇ from the Materials Project"]}, "unpaired_electrons": {"+2": 1, "-1": 0}, "capture_of_a_carrier": {"charge_before": 0, "captures": "electron", "zero_phonon_line_eV": 1.95, "relaxation_energy_eV": null, "mean_phonon_energy_meV": null, "huang_rhys_factor": null, "classical_barrier_to_nonradiative_capture_eV": null, "emission_peak_if_radiative_eV": null, "emission_width_at_300_K_eV": null}}, "structure": {"cell": {"a": 7.603, "b": 7.31, "c": 7.568, "beta": 116.41}, "sites": [["V", "4a", 0, 0.1266, 0], ["V", "4a", 0.2024, 0.2708, 0.7061], ["O", "4a", 0.1191, 0.2632, 0.9038], ["O", "4a", 0.1623, -0.0197, 0.1732], ["O", "4a", 0.3306, 0.5039, 0.3222], ["O", "4a", 0.3906, 0.245, 0.6119], ["O", "4a", 0.5167, 0.1575, 0.0203]], "relaxed_in": "r²SCAN", "starting_structure": "a calculated one from the Open Quantum Materials Database"}, "ground_state": {"method": "r²SCAN", "program": "our DFT code", "energy_above_hull_meV_per_atom": 15, "magnetic_order": "none"}, "notes_on_the_results": {"notes": ["Charges from +3 to −1 were calculated, in a supercell of 70 atoms whose images lie 10.5 Å apart. There, at one mean-value k-point, away from Γ, VASP relaxed 16 defect structures with PBEsol, and then, with r²SCAN, the best at each charge that the defect held. A relaxation stops, often at its first step in the second functional, once it is predicted to gain under 4 meV more in the first or 8 meV in the second, and that gain is counted. One that runs out of steps may have up to 50 meV left. The size correction (after Kumagai and Oba) uses a static permittivity of 16 to 34 by axis. Of two sites it is on the one that is lowest at a charge of −1, by 0.22 eV in PBEsol. Its other charges were started only there, and on another site its levels may differ.", "Aligned by the mean electrostatic potential, HSE06's valence-band top lies 0.62 eV below r²SCAN's, and its conduction-band bottom 0.49 eV above r²SCAN's, whose gap is 1.86 eV with the supercell's settings. Unless it is said below, a deep level stays put while those edges move, so its depth changes by that edge's shift.", "The formation energies and levels are from single points in our DFT code with r²SCAN, at the same k-point, on the structures that VASP relaxed: the perfect cell's and the defect's at charges of +3, +2, +1, 0 and −1. The elements' energies are our DFT code's too, as the chemical potentials are. The structures, the spins, the orbitals that decide which states count and the relaxation that follows a capture are VASP's. So are r²SCAN's own gap and band edges above, and the energy by which the perfect crystal traps a carrier, which therefore compares only roughly with the energies here.", "At a charge of −1, it has 5 O at 1.68 to 2.01 Å, where V had 5 O at 1.57 to 1.92 Å. At a charge of +2, with one unpaired electron and 83% of the atoms' spin on two O, it has 5 O at 1.79 to 2.10 Å, where V had 5 O at 1.57 to 1.92 Å (of which 1 O is now 2.26 Å away), and lies 0.8 Å off the site, and one O atom has moved 1.0 Å off its site, and two O have formed a bond of 1.33 Å.", "At a charge of 0 the defect can capture an electron from the conduction-band bottom, which frees 1.95 eV. The energy that the atoms then give to phonons is too sensitive to the small forces that were left on the initial structure, so it isn't given, and nor is what follows from it. Any error in HSE06's gap passes into these energies. This capture is at the level (0/−1), 1.03 eV above the valence-band top and 1.95 eV below the conduction-band bottom. That isn't among the levels above, since the state at a charge of 0 misses being stable by 0.23 eV where it comes nearest. In that state, with one unpaired electron and 69% of the atoms' spin on one O, it has 5 O at 1.87 to 1.97 Å, where V had 5 O at 1.57 to 1.92 Å. Transitions within Ti's own d or f shells weren't calculated. The electron is taken from its band's edge, though by this method it first traps itself in this crystal, by 0.19 eV, which would lower the zero-phonon line by as much.", "O₂ is taken as no richer than at 1000 K and 1 bar, and all else is at 0 K. With the Fermi level near enough to the valence-band top its energy is below zero, so it would form until it had pushed the Fermi level back.", "With two or more holes, this defect may have a lower structure than the search found, since two O atoms can then bond, and not every pair was tried. So the values that this is likeliest to change aren't given, and the others are for the structures that were found.", "The remaining notes are on the crystal's structure and ground state.", "The crystal lies 15 meV per atom above another structure of this formula, one from our own calculations in space group P4/n."]}, "run_times": {"this_property": ["Our DFT code, r²SCAN single point (14 atoms, 63 k-points): 11 s on 4 vCPUs (AMD EPYC).", "Our DFT code, HSE06 single point with band energies (14 atoms, 63 k-points, bands at 2 k-points): 73 s on 16 vCPUs (AMD EPYC).", "Our DFT code, r²SCAN single point with band energies (14 atoms, 96 k-points, bands at 4 k-points): 15 s on 4 vCPUs (AMD EPYC).", "Our DFT code, r²SCAN DFPT Γ-point phonons, permittivity and Born charges with their ground state (14 atoms, 100 k-points, further k-points of its own for the field's response): 50 s on 16 vCPUs (AMD EPYC).", "pydefect, finite-size charge corrections, 19 runs: 2 to 3 s each on 4 vCPUs (AMD EPYC), summing to 42 s.", "Our DFT code, r²SCAN single point, 6 runs (70 atoms, 1 k-point): from 24 s (charged cell) to 48 s (spin-polarised) on 4 vCPUs (Intel Xeon), summing to 3.3 min.", "Its runs, timed or not, include those on the perfect crystal, and any on an element, but not those behind its hull of competing phases."]}}